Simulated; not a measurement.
{"formula": "SrPtSn", "space_group": "Pnma", "property": "Bader charges", "method": {"name": "r²SCAN, with Bader's analysis of the density", "program": "our DFT code", "known_error": "In our tests on over 100 crystals, our DFT code's and VASP's mean charges of an element differed by 0.01 e in the median, and by about 0.3 e at most, in perchlorates, where our DFT code's match a calculation with all the electrons."}, "notes": ["A Bader charge is not an oxidation state: in a salt it's usually smaller, and in an alloy it also counts how the atoms share the space.", "Our own script averages the atoms' charges, and gives any maximum of the density on a bond between two like atoms of a non-metal or metalloid to those atoms.", "Electrons between the atoms, as in an electride, count as an atom's unless the density has a maximum there.", "The values leave out spin–orbit coupling."], "caution": "The crystal's structure or ground state is in some doubt; see the notes after the results.", "structure": {"cell": {"a": 7.699, "b": 4.739, "c": 8.023}, "sites": [["Sr", "4c", 0.0201, 0.25, 0.1826], ["Pt", "4c", 0.2999, 0.25, 0.8939], ["Sn", "4c", 0.1626, 0.25, 0.5755]], "relaxed_in": "r²SCAN", "starting_structure": "a measured one from the Crystallography Open Database"}, "values": {"mean_charges_e": {"Sr": 1.37, "Pt": -1.51, "Sn": 0.14}, "mean_basin_volumes_Å3": {"Sr": 18.6, "Pt": 30.1, "Sn": 24.4}}, "ground_state": {"method": "r²SCAN", "program": "our DFT code", "energy_above_hull_meV_per_atom": 0, "magnetic_order": "none"}, "notes_on_the_results": {"notes": ["The remaining notes are on the crystal's structure and ground state.", "Learned potentials relaxed some other structures of this formula and put them higher, and DFT didn't calculate them, so one may still be lower."]}, "run_times": {"this_property": ["Our DFT code, r²SCAN single point with Bader charges (12 atoms, 320 k-points): 24 s on 16 vCPUs (Intel Xeon)."]}}